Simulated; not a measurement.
{"formula": "K3NaCu2P2", "space_group": "Pm", "property": "spin–orbit splittings at the band edges", "method": {"name": "r²SCAN with spin–orbit coupling", "program": "dft", "known_error": "In our tests on 11 semiconductors with no atom heavier than tellurium, r²SCAN's split-off energies were typically 5% under the measured ones (in Carrier and Wei, arXiv:cond-mat/0403409), while its gaps are usually too narrow, and its spin splittings have had only one test against measurement (Sakano et al., arXiv:1205.3005)."}, "notes": ["The bands, and so the gap, were made self-consistent with spin–orbit coupling, with no atom moved.", "Coordinates of k are in the reciprocal axes of the conventional cell.", "The remaining notes are on the crystal's structure and ground state.", "The gap in r²SCAN is typically 20 to 30% too narrow, by our tests."], "values": {"r²SCAN_gap_without_the_coupling_eV": 1.16, "r²SCAN_gap_with_the_coupling_eV": 1.16, "valence_top_at": "zone-boundary point k = (0.5, 0, −0.5)", "conduction_bottom_at": "Γ", "valence_spin_splitting_meV": 0, "valence_spin_splitting_coefficient_α_eV_Å": "under 0.05", "conduction_spin_splitting_meV": 0, "conduction_spin_splitting_coefficient_α_eV_Å": 0.07}, "structure": {"cell": {"a": 5.987, "b": 5.509, "c": 6.172, "beta": 104.57}, "sites": [["K", "1a", 0, 0, 0], ["K", "1a", 0.3521, 0, 0.6761], ["K", "1b", 0.0824, 0.5, 0.3745], ["Na", "1b", 0.7089, 0.5, 0.6783], ["Cu", "2c", 0.5503, 0.2462, 0.2019], ["P", "1a", 0.78, 0, 0.4471], ["P", "1b", 0.3443, 0.5, 0.9498]], "relaxed_in": "r²SCAN", "starting_structure": "a calculated one from the Open Quantum Materials Database"}, "ground_state": {"method": "r²SCAN", "program": "dft", "energy_above_hull_meV_per_atom": 18, "magnetic_order": "none"}, "notes_on_the_results": {"notes": ["Without the coupling, neither edge is a threefold level that lies clear of the other bands, so no split-off energy is given.", "Spins at the valence edge: the band's two branches lie within 1 meV of each other. Near the zone-boundary point k = (0.5, 0, −0.5) they have no splitting that is linear in k, or one with a coefficient under 0.05 eV Å. The fit gives about 0.026, which is too small to be resolved here.", "Spins at the conduction edge: the band's two branches lie within 1 meV of each other. Near Γ they part by 2αk, with a linear coefficient α of 0.07 eV Å along [0 1 0], under 0.05 roughly along [2 0 3], and next to nothing at right angles to both. The spins mix Rashba's pattern with Dresselhaus's. Their component along any one axis makes up at most 84% of their squared length, with each direction of k weighted by its splitting squared. Rashba's pattern makes up 46% of the spins' squared length, with the same weights."]}, "run_times": {"this_property": ["r²SCAN+SOC single point with band energies (8 atoms, 40 k-points, with a search for the band edges over many further k-points): 39 s on 16 vCPUs (Intel Xeon)."]}}